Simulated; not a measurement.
{"formula": "Ag2CuPSe4", "space_group": "I-4", "property": "Bader charges", "method": {"name": "r²SCAN, with Bader's analysis of the density", "program": "our DFT code", "known_error": "In our tests on over 100 crystals, our DFT code's and VASP's mean charges of an element differed by 0.01 e in the median, and by about 0.3 e at most, in perchlorates, where our DFT code's match a calculation with all the electrons."}, "notes": ["A Bader charge is not an oxidation state: in a salt it's usually smaller, and in an alloy it also counts how the atoms share the space.", "Our own script averages the atoms' charges, and gives any maximum of the density on a bond between two like atoms of a non-metal or metalloid to those atoms.", "The remaining notes are on the crystal's structure and ground state.", "r²SCAN puts Cu's and Ag's filled d levels too high, so such a compound's gap is typically 0.6 to 1.1 eV too narrow, and can close."], "structure": {"cell": {"a": 5.94, "c": 10.573}, "sites": [["Ag", "2a", 0, 0, 0], ["Ag", "2c", 0, 0.5, 0.25], ["Cu", "2b", 0, 0, 0.5], ["P", "2d", 0, 0.5, 0.75], ["Se", "8g", 0.202, 0.2647, 0.6273]], "relaxed_in": "r²SCAN", "starting_structure": "a calculated one from the Alexandria database"}, "values": {"mean_charges_e": {"Ag": 0.36, "Cu": 0.44, "P": 0.5, "Se": -0.41}, "mean_basin_volumes_Å3": {"Ag": 23.0, "Cu": 15.1, "P": 15.9, "Se": 27.4}}, "ground_state": {"method": "r²SCAN", "program": "our DFT code", "energy_above_hull_meV_per_atom": 10, "magnetic_order": "none"}, "run_times": {"this_property": ["Our DFT code, r²SCAN single point with Bader charges (8 atoms, 200 k-points): 29 s on 4 vCPUs (AMD EPYC)."]}}